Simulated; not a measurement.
{"formula": "SrNbAsO6", "space_group": "P312", "property": "large polarons", "method": {"name": "r²SCAN, by Fröhlich's model and Feynman's solution of it, from the band masses, the Born charges and the vibrations at Γ", "program": "dft", "known_error": "In our tests on six simple semiconductors and halides, the electrons' coupling lay within 20% of the value that follows from measurements in five (listed by Devreese, arXiv:cond-mat/0004497) and was half of it in CuCl (whose measured phonon we took from memory), and holes, edges of d or f bands and compounds of Pb, Bi or Po weren't tested."}, "notes": ["Spin–orbit coupling is left out. Where an edge is made of the levels of As, other than s levels, it can change that carrier's mass severalfold, and the other values change with the mass.", "Masses are in electron masses, at the polar phonons' energy from each band edge, and α is the Fröhlich coupling. The model leaves out short-range forces, which can trap a carrier whatever its α.", "The remaining notes are on the crystal's structure and ground state.", "The gap in r²SCAN is typically 20 to 30% too narrow, by our tests."], "structure": {"cell": {"a": 5.134, "c": 5.333}, "sites": [["Sr", "1a", 0, 0, 0], ["Nb", "1d", "1/3", "2/3", 0.5], ["As", "1f", "2/3", "1/3", 0.5], ["O", "6l", 0.3944, 0.0215, 0.3022]], "relaxed_in": "r²SCAN", "starting_structure": "a calculated one from the Alexandria database"}, "values": {"electron_frohlich_coupling": 3.57, "electron_polaron_binding_meV": 190, "electron_polaron_mass_m_e": 1.7, "hole_frohlich_coupling": null, "hole_polaron_binding_meV": null, "hole_polaron_mass_m_e": null, "mean_longitudinal_polar_phonon_meV": 53}, "ground_state": {"method": "r²SCAN", "program": "dft", "energy_above_hull_meV_per_atom": 71, "magnetic_order": "none"}, "notes_on_the_results": {"notes": ["ε∞ is 3.79 and ε₀ is 19.1, and 1/ε∞ − 1/ε₀, as a mean over directions, is 0.213. The longitudinal polar modes that screen most lie between 10 and 91 meV. One mean stands for them only roughly.", "Electrons, at Γ: the conductivity mass is 0.75, and α uses ⟨√m⟩² = 0.82. Summed over the polar modes, α is 3.57, and with a mean phonon of 50 meV the length √(ħ/2mω) is 9.6 Å. The polaron is bound by 190 meV, and its mass is 1.7. By direction and band, the masses run from about 0.56 to 2.3 or more, so one mass stands for them only roughly.", "Holes, at M: the conductivity mass is 6.3, and α uses ⟨√m⟩² = 7.9. Summed over the polar modes, α is 10.03, and with a mean phonon of 55 meV the length √(ħ/2mω) is 3.0 Å. The polaron is bound by 745 meV, and its mass is 1100. By direction and band, the masses run from about 4.5 to 16 or more, so one mass stands for them only roughly. The polaron's binding and mass are unsure, since so strongly coupled a carrier may well trap itself and hop, which a large polaron's model doesn't describe. None of these numbers for the holes counts as a value, since in r²SCAN another valley at Γ, or a flat stretch of the band, lies within 0.05 eV of their edge, and the model leaves that out."]}, "run_times": {"this_property": ["r²SCAN DFPT Γ-point phonons, permittivity and Born charges with their ground state (9 atoms, 150 k-points, further k-points of its own for the field's response): 33 s on 16 vCPUs (Intel Xeon).", "r²SCAN single point with band energies, 5 runs (9 atoms, 81 k-points): from 7 s (bands at 6 k-points) to 37 s (bands at 98 k-points) on 4 vCPUs (Intel Xeon), summing to 87 s.", "Together these used 15 vCPU-minutes."]}}